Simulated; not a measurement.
{"material": "amorphous SiO₂/largely crystalline HfO₂ with an oxide layer of 75% Al and 25% Sn", "family": "dipole layers between amorphous silica and largely crystalline hafnia", "design": {"dopant": "Sn", "codopant": "Al", "share": 75}, "added_cations_1e14_per_cm2": {"Al": 5.44, "Sn": 1.81}, "method": "Learned potentials made this structure. NEP89 quenched the two films, and PET-MAD relaxed them, and then, with every mass set to 25 u, melted the middle of the stack at 5000 K, held it at 3200 K for 4.5 ps, cooled it to 1400 K in 9 ps and then to 100 K, and relaxed it. r²SCAN at 500 eV (PAW, Γ point, dipole correction) then relaxed it for up to 12 steps, towards 0.12 eV/Å. Atoms tagged 0 stayed where the potentials put them, and those tagged 2 moved as one body. The undoped stacks' and crystalline oxides' values were calculated beforehand in the DFT code, with the same PAW files. A threshold shift is the vacuum step of a blank, which is the same stack with a layer of HfO₂, less this stack's.", "check_against_measurements": "This method missed its check: for six elements, differences between mean shifts were 0.32 V off, where 0.25 was allowed and predicting no change gives 0.44. That supports a large change's direction, and not its size. The other quantities are unchecked. Measured with Al alone, in other stacks: +40 mV for each 10¹⁴/cm² (Suarez-Segovia et al., IEEE Electron Device Letters), and +0.12 V for 0.56 nm of its oxide (Zheng et al., IEEE Transactions on Electron Devices, 2022). No measured shift was compared for Sn.", "limits": "There is no silicon channel, gate metal or fixed charge, and the layer was put at the interface by hand. The potentials have no explicit long-range electrostatics. PET-MAD's energies favour large dipoles more than r²SCAN's do, so it probably exaggerates differences between layers. The slab's free faces can set its gap. The melt's height is fixed by an assumed volume for each oxide, which the added thickness mostly repeats.", "note": "This is one small glass. Its step scatters from glass to glass by 0.6 to 1.2 V, depending on the layer, so only the mean of many is a prediction. A state's shares are as the DFT code divides it among the atoms, and another division would give other shares.", "zero_of_the_shifts": "The blank only adds HfO₂ to HfO₂, which should shift nothing, yet its vacuum step lies 0.26 ± 0.05 V from that of the stack with no layer, for an unknown cause. So the zero of these shifts is unsure by about that much, and those from the blank were mostly more negative than the measured ones. This layer's mean shift is negative from the blank and positive from the stack with no layer, so the calculation doesn't show which way it moves a threshold.", "threshold_shift_of_all_cells_V": {"mean": -0.05, "standard_error": 0.076, "cells": 117, "mean_from_the_stack_with_no_layer": 0.253}, "r2SCAN": {"vacuum_step_hafnia_less_silica_eV": -0.427, "slab_gap_eV": 2.721, "highest_filled_state_shares": {"O": 0.95, "Si": 0.0, "Hf": 0.05, "Al": 0.0, "Sn": 0.0}, "lowest_empty_state_shares": {"O": 0.57, "Si": 0.03, "Hf": 0.04, "Al": 0.02, "Sn": 0.34}, "threshold_shift_V": -0.341, "largest_force_left_eV_per_angstrom": 0.093, "dopants": {"Al": {"effective_coordination_number": 4.32, "oxygen_bond_angstrom": 1.808, "share_of_its_oxygens_on_Si": 0.3, "share_of_its_oxygens_on_Hf": 0.61}, "Sn": {"effective_coordination_number": 4.9, "oxygen_bond_angstrom": 2.035, "share_of_its_oxygens_on_Si": 0.3, "share_of_its_oxygens_on_Hf": 0.6}}, "Si_O_Si_bridges": 43, "oxygens_on_one_Si": 10, "O_O_bonds": 0}, "structure_from_the_learned_potentials": {"cell_angstrom": [10.5, 10.5, 29.0], "elements": "O Si Si O O Si Si O O Si O O O O O O Si Si O O O O O Si O O O O O Si O O Si Si Si O O O O O Si O Si O O Si O Si O O O O O O Si Si Si O Si O Si O O O O O Si Si Si O O O O O Hf O O O O O Hf O Hf O Hf O O O O Hf O O O O O Hf O Hf Hf O Hf O O Hf Hf O O O O Hf O O Hf O O Hf Hf O Hf Hf O Hf Hf O O O Hf O O O O Hf O Hf O O Hf Hf O O O O O O Al O Al O O O O Al O Al Al O O O Sn O Al O O Sn O", "tags": "100010010110110111110011000011111010011100101100100110011100101100100111222212212121221211222221122221211212112212211212111111212112211222111111111111111111111111111", "positions_angstrom": [[0.846, 5.465, 9.678], [0.858, 0.258, 6.718], [0.683, 7.931, 6.37], [0.767, 7.976, 8.001], [6.473, 10.332, 12.242], [5.648, 7.048, 6.625], [1.409, 3.101, 6.783], [4.814, 5.104, 12.237], [6.904, 7.275, 5.573], [4.699, 3.665, 13.028], [1.115, 5.595, 14.094], [8.52, 2.298, 8.246], [5.617, 2.482, 12.322], [1.443, 1.504, 17.726], [2.857, 6.079, 8.09], [4.367, 10.005, 11.0], [2.36, 6.553, 14.529], [6.864, 1.486, 12.11], [9.755, 6.606, 11.305], [2.086, 9.302, 10.207], [10.346, 3.455, 6.525], [1.143, 9.414, 5.836], [3.16, 3.109, 12.949], [9.744, 8.239, 11.497], [4.306, 6.373, 5.969], [8.108, 4.556, 7.024], [7.948, 8.412, 7.657], [8.141, 2.042, 5.773], [8.258, 8.582, 12.118], [8.081, 2.961, 9.686], [6.788, 10.436, 15.349], [3.253, 6.979, 13.241], [4.188, 6.59, 11.976], [8.178, 8.204, 6.036], [5.734, 9.235, 11.144], [1.36, 10.481, 8.241], [1.685, 6.778, 5.842], [3.124, 1.386, 9.851], [6.474, 9.281, 9.705], [1.536, 7.918, 15.03], [8.206, 0.493, 6.326], [6.148, 6.028, 7.773], [1.917, 2.176, 12.506], [6.993, 0.261, 7.421], [3.258, 5.948, 15.683], [2.91, 0.066, 10.792], [1.627, 2.932, 8.37], [8.802, 3.104, 6.849], [10.068, 8.982, 10.052], [5.395, 8.51, 7.354], [6.852, 3.969, 9.275], [1.311, 2.735, 11.095], [3.221, 6.585, 10.655], [9.749, 0.4, 6.84], [2.838, 5.842, 6.496], [2.31, 2.781, 9.798], [9.762, 5.488, 10.124], [8.593, 5.994, 9.084], [6.639, 9.308, 8.089], [1.596, 1.596, 6.15], [10.292, 4.98, 14.797], [2.412, 4.269, 6.21], [5.382, 7.75, 11.75], [7.561, 1.79, 10.671], [9.667, 7.594, 5.847], [8.064, 9.692, 5.331], [2.49, 5.596, 9.595], [0.899, 9.18, 9.091], [7.376, 5.182, 8.341], [9.256, 3.913, 10.371], [0.691, 2.156, 13.596], [3.169, 4.146, 9.923], [4.643, 6.54, 21.857], [4.313, 8.29, 23.668], [3.164, 10.04, 23.242], [7.122, 4.79, 23.622], [9.392, 1.705, 15.398], [9.566, 8.293, 23.665], [7.164, 10.044, 21.662], [0.455, 1.536, 20.069], [0.5, 1.291, 22.136], [10.088, 3.228, 18.436], [5.757, 4.79, 22.144], [0.306, 8.768, 12.581], [3.167, 3.04, 23.24], [1.869, 4.796, 23.618], [7.78, 6.29, 17.917], [7.17, 6.534, 21.66], [5.13, 4.956, 17.507], [7.08, 10.084, 19.29], [4.64, 3.04, 21.849], [4.639, 10.043, 21.858], [9.892, 6.544, 21.852], [1.868, 1.291, 23.608], [9.565, 4.796, 23.669], [0.679, 10.125, 19.241], [3.639, 2.506, 18.957], [8.42, 6.541, 23.245], [5.755, 1.293, 22.147], [9.563, 1.286, 23.664], [8.419, 3.042, 23.25], [2.711, 10.215, 19.016], [1.915, 3.044, 21.656], [1.652, 3.155, 19.225], [5.616, 3.114, 19.062], [7.17, 3.041, 21.664], [2.312, 4.85, 18.202], [9.891, 3.045, 21.86], [7.71, 8.915, 17.608], [7.498, 1.651, 16.142], [9.885, 10.041, 21.847], [7.124, 8.29, 23.614], [8.997, 4.66, 17.451], [1.915, 10.038, 21.655], [1.919, 6.54, 21.656], [8.859, 2.188, 19.59], [6.04, 6.475, 18.93], [4.309, 1.295, 23.668], [3.962, 8.722, 18.497], [3.167, 6.54, 23.243], [2.337, 7.622, 17.627], [3.622, 1.131, 17.327], [1.461, 6.468, 19.338], [5.459, 10.177, 17.848], [0.721, 4.759, 20.11], [6.528, 7.938, 15.057], [0.506, 4.795, 22.141], [9.303, 8.757, 15.002], [1.872, 8.293, 23.612], [7.66, 3.682, 18.847], [3.839, 6.733, 19.18], [8.418, 10.04, 23.244], [7.121, 1.295, 23.623], [9.228, 7.734, 16.966], [5.258, 7.613, 17.312], [4.312, 4.786, 23.663], [0.504, 8.294, 22.137], [5.753, 8.292, 22.144], [0.186, 3.901, 15.996], [6.226, 1.369, 19.949], [5.614, 4.83, 20.04], [7.894, 1.268, 17.942], [5.883, 8.391, 19.839], [0.694, 8.28, 20.003], [9.419, 2.512, 13.77], [0.207, 9.151, 17.461], [0.389, 9.087, 14.248], [9.388, 6.019, 15.71], [1.089, 10.344, 15.262], [10.294, 6.361, 18.104], [7.995, 1.657, 13.247], [1.78, 8.99, 16.467], [2.944, 2.038, 15.737], [5.729, 4.005, 16.136], [3.518, 5.955, 17.411], [5.508, 2.373, 16.99], [3.382, 9.708, 16.619], [7.532, 3.761, 16.156], [7.59, 9.079, 13.924], [9.032, 0.054, 19.564], [6.211, 8.963, 16.508], [2.332, 0.625, 12.215], [5.213, 3.869, 14.522], [0.953, 1.849, 15.774], [9.39, 4.225, 13.699]]}, "structure_after_r2SCAN": {"cell_angstrom": [10.5, 10.5, 29.0], "elements": "O Si Si O O Si Si O O Si O O O O O O Si Si O O O O O Si O O O O O Si O O Si Si Si O O O O O Si O Si O O Si O Si O O O O O O Si Si Si O Si O Si O O O O O Si Si Si O O O O O Hf O O O O O Hf O Hf O Hf O O O O Hf O O O O O Hf O Hf Hf O Hf O O Hf Hf O O O O Hf O O Hf O O Hf Hf O Hf Hf O Hf Hf O O O Hf O O O O Hf O Hf O O Hf Hf O O O O O O Al O Al O O O O Al O Al Al O O O Sn O Al O O Sn O", "tags": "100010010110110111110011000011111010011100101100100110011100101100100111222212212121221211222221122221211212112212211212111111212112211222111111111111111111111111111", "positions_angstrom": [[0.891, 5.426, 9.678], [0.858, 0.258, 6.718], [0.683, 7.931, 6.37], [0.767, 7.976, 8.001], [6.525, 10.306, 12.19], [5.648, 7.048, 6.625], [1.409, 3.101, 6.783], [4.93, 5.06, 12.133], [6.904, 7.275, 5.573], [4.81, 3.628, 12.93], [1.276, 5.501, 13.935], [8.52, 2.298, 8.246], [5.68, 2.425, 12.217], [1.657, 1.386, 17.567], [2.857, 6.079, 8.09], [4.41, 9.911, 10.935], [2.501, 6.463, 14.415], [6.939, 1.438, 12.065], [9.807, 6.59, 11.267], [2.101, 9.282, 10.182], [10.346, 3.455, 6.525], [1.143, 9.414, 5.836], [3.259, 3.108, 12.861], [9.806, 8.217, 11.446], [4.306, 6.373, 5.969], [8.108, 4.556, 7.024], [7.948, 8.412, 7.657], [8.141, 2.042, 5.773], [8.33, 8.576, 12.05], [8.095, 2.964, 9.679], [6.947, 10.328, 15.239], [3.392, 6.961, 13.159], [4.306, 6.547, 11.898], [8.178, 8.204, 6.036], [5.802, 9.203, 11.122], [1.36, 10.481, 8.241], [1.685, 6.778, 5.842], [3.198, 1.342, 9.782], [6.545, 9.281, 9.692], [1.662, 7.806, 14.928], [8.206, 0.493, 6.326], [6.148, 6.028, 7.773], [2.034, 2.15, 12.44], [6.993, 0.261, 7.421], [3.421, 5.837, 15.534], [2.978, 0.025, 10.737], [1.627, 2.932, 8.37], [8.802, 3.104, 6.849], [10.064, 8.997, 10.017], [5.395, 8.51, 7.354], [6.852, 3.969, 9.275], [1.392, 2.688, 11.041], [3.297, 6.548, 10.612], [9.749, 0.4, 6.84], [2.838, 5.842, 6.496], [2.386, 2.742, 9.75], [9.798, 5.464, 10.1], [8.616, 5.974, 9.071], [6.639, 9.308, 8.089], [1.596, 1.596, 6.15], [10.451, 4.894, 14.645], [2.412, 4.269, 6.21], [5.498, 7.695, 11.678], [7.635, 1.753, 10.633], [9.667, 7.594, 5.847], [8.064, 9.692, 5.331], [2.532, 5.559, 9.585], [0.899, 9.18, 9.091], [7.376, 5.182, 8.341], [9.279, 3.902, 10.357], [0.815, 2.099, 13.52], [3.239, 4.11, 9.862], [4.979, 6.424, 21.692], [4.649, 8.174, 23.503], [3.5, 9.924, 23.077], [7.457, 4.674, 23.457], [9.571, 1.583, 15.292], [9.902, 8.177, 23.5], [7.5, 9.928, 21.498], [0.739, 1.434, 19.914], [0.836, 1.174, 21.971], [10.336, 3.137, 18.308], [6.093, 4.674, 21.979], [0.403, 8.74, 12.488], [3.503, 2.924, 23.075], [2.205, 4.68, 23.453], [8.004, 6.184, 17.775], [7.506, 6.418, 21.496], [5.36, 4.851, 17.359], [7.335, 9.989, 19.147], [4.976, 2.924, 21.684], [4.975, 9.927, 21.693], [10.227, 6.428, 21.687], [2.204, 1.174, 23.443], [9.901, 4.68, 23.504], [0.921, 10.023, 19.1], [3.879, 2.375, 18.781], [8.756, 6.425, 23.08], [6.091, 1.176, 21.982], [9.899, 1.17, 23.499], [8.754, 2.925, 23.085], [2.947, 10.132, 18.822], [2.251, 2.928, 21.491], [1.91, 3.044, 19.066], [5.835, 2.994, 18.902], [7.506, 2.925, 21.499], [2.568, 4.735, 18.034], [10.227, 2.928, 21.695], [7.924, 8.81, 17.471], [7.679, 1.544, 16.028], [10.22, 9.924, 21.682], [7.46, 8.174, 23.449], [9.229, 4.553, 17.32], [2.251, 9.922, 21.49], [2.255, 6.424, 21.491], [9.103, 2.104, 19.467], [6.27, 6.371, 18.801], [4.645, 1.179, 23.503], [4.179, 8.612, 18.364], [3.503, 6.423, 23.078], [2.579, 7.513, 17.472], [3.841, 1.01, 17.144], [1.719, 6.347, 19.182], [5.674, 10.066, 17.721], [1.008, 4.644, 19.952], [6.695, 7.812, 14.958], [0.842, 4.678, 21.976], [9.469, 8.676, 14.906], [2.208, 8.176, 23.447], [7.909, 3.556, 18.684], [4.074, 6.619, 19.036], [8.754, 9.924, 23.079], [7.457, 1.179, 23.458], [9.443, 7.616, 16.848], [5.464, 7.496, 17.182], [4.647, 4.67, 23.498], [0.84, 8.178, 21.972], [6.089, 8.176, 21.979], [0.348, 3.806, 15.833], [6.482, 1.267, 19.803], [5.894, 4.701, 19.876], [8.1, 1.158, 17.812], [6.157, 8.273, 19.699], [0.992, 8.168, 19.845], [9.536, 2.444, 13.698], [0.434, 9.032, 17.335], [0.548, 9.007, 14.158], [9.572, 5.942, 15.558], [1.285, 10.244, 15.148], [10.528, 6.234, 17.955], [8.07, 1.626, 13.204], [1.996, 8.885, 16.337], [3.123, 1.918, 15.57], [5.957, 3.912, 15.988], [3.755, 5.86, 17.247], [5.717, 2.265, 16.822], [3.61, 9.587, 16.451], [7.745, 3.647, 16.0], [7.745, 8.988, 13.877], [9.293, -0.021, 19.411], [6.402, 8.849, 16.405], [2.455, 0.602, 12.166], [5.373, 3.817, 14.401], [1.132, 1.743, 15.645], [9.535, 4.151, 13.553]]}, "run_times": ["melt and quench of 2 cells with the learned potential PET-MAD, 64 runs (165 atoms): 2,051 to 6,573 s each on 4 vCPUs (AMD EPYC, Intel Xeon).", "r²SCAN relaxation, 127 runs (165 atoms): 98 to 1,062 s each on 16 vCPUs (AMD EPYC, Intel Xeon).", "HSE06 single point, 3 runs (165 atoms): 389 to 684 s each on 16 vCPUs (AMD EPYC)."]}